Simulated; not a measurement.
{"material": "amorphous Si₆₈Al₂₀Y₁₂ oxide", "family": "silicate glasses and oxynitrides", "design": {"base": "Si", "second": "Y", "second_percent": 12, "third": "Al", "third_percent": 20, "fourth": null, "fourth_percent": 0, "nitrogen": 0}, "nominal_atomic_percent": {"Al": 7.04, "O": 64.79, "Si": 23.94, "Y": 4.23}, "method": "One cell of this glass, which learned potentials quenched from the melt and DFT then relaxed. One cell's values scatter about the glass's. Springs kept the hot anions from pairing. So fast a quench leaves more disorder than a real glass has, and the composition may really crystallise or unmix. VASP then calculated the cells in r²SCAN+rVV10 at one k-point, without spin. A cell counts as relaxed if no force is over 0.15 eV/Å. A learned potential proposes how the ions follow a strain or a field, and directions in which it slides are pinned. That can leave one cell's modulus a fifth too high. The moduli are Voigt's averages, an upper bound. Neighbours are counted within 1.32 times the cation's usual distance to its three nearest anions, and their means are over the cations. The mean bond length averages each kind of bond's median. The formation energy is from the elements' crystals and molecules, whose runs had their own cutoff and k-meshes, with no correction. The electrons' responses are plain r²SCAN's. The spectrum is of independent electrons on a finer mesh, with the empty bands raised by HSE06's shift. Tauc's line is fitted where α is 30,000 to 200,000 per cm, and no gap is given where it ends well below the cells' lowest transitions. The index is at 633 nm, from ε∞ in a finite field, with that spectrum's dispersion.", "check_against_measurements": {"summary": "Against measurements on dense films and bulk glasses of oxides and oxynitrides, this method's mean error, and its root-mean-square error in a change, were: density 1% low and 5% (45 cases); Young's modulus 18% low and 21% (29 cases); index 1% high and 3% (34 cases); dielectric constant κ 3% low and 37% (76 cases); Tauc gap 13% low and 23% (31 cases, and 1 with no value). Over amorphous materials of all sorts, they were 1% high and 2% for 50 bond lengths, and 1% high and 13% for 53 coordination numbers. No formation energy or thermal conductivity was compared.", "properties": {"density": {"bar": "met", "least_change_taken_as_resolved": "12%"}, "Young's modulus": {"bar": "missed, with an error in a change of 21% (23% among films), against a bar of 11% and 64% for predicting no change", "least_change_taken_as_resolved": "26%"}, "refractive index": {"bar": "missed, with an error in a change of 4.1% among films, against a bar of 3.5% and 19% for predicting no change", "least_change_taken_as_resolved": "7%"}, "dielectric constant κ": {"bar": "missed, with an error in a change of 37% (45% among films), against a bar of 15% and 90% for predicting no change", "least_change_taken_as_resolved": "57%"}, "Tauc gap": {"bar": "missed, with an error in a change of 23%, against a bar of 9% and 39% for predicting no change", "least_change_taken_as_resolved": "26%"}, "mean bond length": {"bar": "missed, with an error in a change of 2.7% among films, against a bar of 2% and 22% for predicting no change", "least_change_taken_as_resolved": "4%"}, "mean coordination number": {"bar": "missed, with an error in a change of 13% (15% among films), against a bar of 10% and 69% for predicting no change", "least_change_taken_as_resolved": "17%"}}}, "atoms_in_the_cell": {"Al": 7, "O": 63, "Si": 24, "Y": 3}, "density_g_per_cm3": 2.647, "youngs_modulus_gpa": 84.657, "mean_coordination": 4.206, "mean_bond_length_angstrom": 1.753, "formation_energy_ev_per_atom": -3.082, "static_dielectric_constant": 5.217, "refractive_index": 1.549, "tauc_gap_ev": 6.962, "bulk_modulus_gpa": 54.634, "shear_modulus_gpa": 34.088, "electronic_dielectric_constant": 2.37, "hse06_gap_between_levels_at_gamma_ev": 6.26, "failures": [], "structure_from_the_learned_potential": {"cubic_cell_side_angstrom": 11.039, "positions_angstrom": {"Al": [[9.881, 7.416, 4.971], [7.398, 6.84, 2.817], [4.131, 4.004, 6.085], [6.954, 1.361, 1.346], [1.084, 3.395, 0.782], [0.183, 9.78, 0.462], [0.34, 0.079, 3.377]], "O": [[4.325, 7.929, 7.474], [5.549, 8.757, 10.287], [2.903, 7.575, 5.474], [7.631, 7.155, 10.632], [1.755, 3.605, 2.365], [8.487, 10.567, 7.072], [10.959, 6.554, 9.152], [9.971, 8.897, 1.262], [10.453, 2.892, 0.75], [8.93, 7.652, 3.35], [10.795, 0.354, 0.094], [1.085, 0.962, 4.625], [0.966, 4.843, 10.74], [1.735, 5.858, 3.751], [3.282, 9.804, 9.516], [0.186, 1.887, 8.484], [10.117, 5.721, 5.11], [1.243, 10.3, 1.93], [9.453, 5.478, 0.091], [2.434, 8.258, 3.041], [1.633, 7.861, 7.832], [3.566, 9.26, 0.931], [4.126, 5.297, 7.328], [7.153, 5.61, 4.007], [8.061, 10.088, 2.656], [10.202, 8.914, 8.214], [5.764, 10.401, 4.14], [10.028, 1.168, 2.615], [2.898, 9.967, 6.884], [2.406, 0.97, 8.326], [10.312, 9.835, 3.785], [4.867, 1.979, 3.422], [8.798, 2.061, 7.67], [9.577, 3.392, 4.039], [5.658, 4.1, 5.259], [4.902, 0.246, 8.111], [8.148, 4.367, 6.108], [7.544, 8.622, 8.459], [2.728, 3.799, 4.988], [7.58, 2.145, 2.842], [4.041, 4.851, 2.932], [7.151, 4.446, 10.256], [7.244, 5.584, 1.58], [10.629, 3.435, 6.456], [3.426, 10.771, 3.083], [8.365, 1.145, 0.431], [5.971, 2.641, 0.682], [6.294, 8.182, 2.622], [2.08, 3.533, 8.225], [1.933, 2.353, 10.664], [0.471, 7.917, 4.841], [8.752, 1.179, 5.077], [3.344, 7.218, 10.221], [6.607, 1.417, 6.594], [5.855, 11.017, 1.86], [8.825, 8.107, 6.141], [6.313, 6.418, 6.335], [0.818, 8.834, 10.227], [4.172, 2.4, 6.795], [9.988, 4.162, 8.965], [4.461, 4.275, 10.387], [5.864, 2.554, 8.936], [5.92, 6.554, 8.869]], "Si": [[1.833, 7.377, 4.261], [9.885, 1.413, 0.83], [9.384, 9.129, 2.71], [2.564, 4.504, 3.426], [0.384, 8.094, 8.884], [4.854, 0.435, 3.262], [3.404, 10.731, 8.243], [1.688, 2.231, 9.106], [8.166, 1.013, 6.596], [2.71, 9.598, 2.229], [9.632, 4.275, 5.4], [5.828, 3.477, 10.295], [6.859, 5.152, 5.511], [5.166, 6.557, 7.457], [2.863, 8.336, 6.886], [5.402, 1.705, 7.628], [10.104, 2.925, 7.964], [6.518, 9.737, 2.846], [3.918, 8.667, 10.491], [8.767, 9.015, 7.45], [8.954, 1.949, 3.672], [6.658, 7.839, 9.552], [7.845, 5.624, 0.074], [10.591, 5.252, 10.025]], "Y": [[2.903, 5.281, 9.476], [1.742, 2.132, 6.161], [5.853, 3.884, 2.83]]}}, "structure_relaxed_by_dft": {"cubic_cell_side_angstrom": 11.028, "positions_angstrom": {"Al": [[9.87, 7.405, 4.965], [7.392, 6.831, 2.821], [4.127, 3.998, 6.083], [6.931, 1.364, 1.33], [1.079, 3.379, 0.79], [0.181, 9.764, 0.455], [0.333, 0.094, 3.366]], "O": [[4.333, 7.93, 7.462], [5.551, 8.759, 10.29], [2.912, 7.567, 5.46], [7.624, 7.149, 10.637], [1.739, 3.594, 2.375], [8.48, 10.546, 7.043], [10.956, 6.536, 9.136], [9.963, 8.887, 1.268], [10.435, 2.884, 0.735], [8.92, 7.648, 3.356], [10.772, 0.341, 0.074], [1.067, 0.984, 4.614], [0.968, 4.824, 10.732], [1.732, 5.855, 3.744], [3.28, 9.79, 9.505], [0.198, 1.881, 8.474], [10.117, 5.716, 5.112], [1.23, 10.305, 1.925], [9.45, 5.469, 0.099], [2.413, 8.259, 3.032], [1.648, 7.841, 7.825], [3.566, 9.269, 0.938], [4.123, 5.295, 7.319], [7.157, 5.608, 4.014], [8.05, 10.083, 2.657], [10.198, 8.896, 8.19], [5.757, 10.396, 4.143], [10.008, 1.165, 2.596], [2.893, 9.963, 6.874], [2.42, 0.973, 8.326], [10.302, 9.837, 3.789], [4.858, 1.988, 3.433], [8.798, 2.041, 7.652], [9.565, 3.394, 4.023], [5.654, 4.099, 5.261], [4.911, 0.238, 8.102], [8.147, 4.353, 6.109], [7.543, 8.61, 8.457], [2.724, 3.798, 4.988], [7.564, 2.146, 2.823], [4.035, 4.851, 2.923], [7.149, 4.445, 10.24], [7.238, 5.569, 1.589], [10.623, 3.424, 6.445], [3.414, 10.763, 3.094], [8.34, 1.14, 0.418], [5.95, 2.646, 0.674], [6.286, 8.172, 2.617], [2.081, 3.537, 8.232], [1.929, 2.327, 10.673], [0.471, 7.916, 4.847], [8.739, 1.177, 5.054], [3.346, 7.214, 10.234], [6.601, 1.418, 6.571], [5.837, 11.011, 1.862], [8.804, 8.078, 6.134], [6.319, 6.414, 6.341], [0.82, 8.814, 10.216], [4.167, 2.396, 6.793], [9.976, 4.152, 8.953], [4.452, 4.281, 10.345], [5.875, 2.552, 8.918], [5.909, 6.55, 8.874]], "Si": [[1.829, 7.372, 4.256], [9.864, 1.405, 0.811], [9.375, 9.125, 2.717], [2.56, 4.497, 3.428], [0.39, 8.078, 8.867], [4.841, 0.443, 3.266], [3.409, 10.719, 8.235], [1.695, 2.227, 9.11], [8.157, 1.004, 6.573], [2.698, 9.601, 2.229], [9.629, 4.267, 5.393], [5.82, 3.479, 10.273], [6.86, 5.147, 5.515], [5.166, 6.553, 7.456], [2.868, 8.328, 6.871], [5.403, 1.701, 7.616], [10.097, 2.913, 7.955], [6.507, 9.73, 2.843], [3.92, 8.666, 10.493], [8.756, 8.999, 7.437], [8.94, 1.952, 3.651], [6.655, 7.835, 9.553], [7.841, 5.614, 0.083], [10.583, 5.237, 10.016]], "Y": [[2.889, 5.296, 9.459], [1.734, 2.126, 6.158], [5.849, 3.884, 2.831]]}}, "run_times": ["melt and quench on the learned potential PET-MAD-S 1.6 (with VASP's single points, to correct its pressure), 6 runs (97 to 102 atoms): 3,140 to 19,658 s each on 4 vCPUs (AMD EPYC, Intel Xeon).", "r²SCAN+rVV10 relaxation in VASP, 6 runs (97 to 102 atoms): 195 to 531 s each on 16 vCPUs (AMD EPYC, Intel Xeon).", "r²SCAN response to a field in VASP, 4 runs (97 to 102 atoms): 949 to 2,365 s each on 16 vCPUs (AMD EPYC, Intel Xeon).", "r²SCAN response to a field in VASP (again, by damped steps, as the Born charges had missed their sum rule) (102 atoms): 1,784 s on 16 vCPUs (AMD EPYC).", "r²SCAN+rVV10 force constants in VASP, 4 runs (97 to 102 atoms): 509 to 728 s each on 16 vCPUs (AMD EPYC, Intel Xeon).", "r²SCAN+rVV10 elastic constants in VASP, 6 runs (97 to 102 atoms): 767 to 1,150 s each on 16 vCPUs (AMD EPYC, Intel Xeon).", "HSE06 levels in VASP, 4 runs (97 to 102 atoms): 139 to 271 s each on 16 vCPUs (AMD EPYC).", "r²SCAN optical spectrum in VASP, 4 runs (97 to 102 atoms): 556 to 902 s each on 16 vCPUs (AMD EPYC)."]}